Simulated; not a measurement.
{"formula": "Y2IrPdAl4", "space_group": "Amm2", "property": "relaxed structure and formation energy", "method": {"name": "r²SCAN", "program": "dft", "known_error": "On alloys and other crystals with few anions or none in our tests, it missed measured formation enthalpies by 0.05 eV per atom and volumes by 1.5% on average. Its competing phases and elements may have used any of our builds. Put on one zero, their energies agreed within 0.13 meV per atom in nine of ten, but about one magnetic run in fifty ended in another state."}, "notes": ["A learned potential took the relaxation's first steps, and DFT finished it. No distortion of lower symmetry was looked for, except any that an order of spins or orbitals brings, so the crystal may be unstable against one.", "The values with spin–orbit coupling rest on a further run, with no atom moved. All the others leave it out.", "The hull is built from a list of measured and predicted phases of these elements, in the same method. Most of those were relaxed by a learned potential and then loosely by DFT, which in a few left the potential's cell as it was.", "In our tests the cohesive energies of 22 transition metals missed by 0.4 eV per atom on average, and a compound carries its elements' errors in proportion.", "The states at the Fermi level are averaged over about 0.1 eV.", "A label such as Y1 counts that element's sites, in the structure's order.", "Our list of phases has no other structure of this formula, so none was compared."], "structure": {"cell": {"a": 7.024, "b": 4.201, "c": 10.33}, "sites": [["Y", "2a", 0, 0, 0], ["Y", "2b", 0.5, 0, 0.131], ["Ir", "2a", 0, 0, 0.2783], ["Pd", "2b", 0.5, 0, 0.8519], ["Al", "4c", 0.1929, 0, 0.7197], ["Al", "4c", 0.3032, 0, 0.4123]], "relaxed_in": "r²SCAN", "before_relaxation": {"source": "a calculated one from the Open Quantum Materials Database", "space_group": "Amm2", "cell": {"a": 7.047, "b": 4.224, "c": 10.287}, "sites": [["Y", "2a", 0, 0, 0], ["Y", "2b", 0.5, 0, 0.1358], ["Ir", "2a", 0, 0, 0.2819], ["Pd", "2b", 0.5, 0, 0.8546], ["Al", "4c", 0.1935, 0, 0.7171], ["Al", "4c", 0.3029, 0, 0.4201]]}}, "values": {"formation_energy_eV_per_atom": -0.884, "energy_above_hull_meV_per_atom": 28, "cohesive_energy_eV_per_atom": 5.11, "band_gap_eV": 0.0, "states_at_fermi_level_per_eV_per_atom": 0.58, "unenhanced_sommerfeld_coefficient_mJ_per_K2_per_mol_of_atoms": 1.36, "density_g_per_cm3": 6.37, "volume_Å3_per_atom": 19.05, "magnetic_order": "none", "formation_energy_with_spin_orbit_eV_per_atom": -0.882, "band_gap_with_spin_orbit_eV": 0.0, "states_at_fermi_level_with_spin_orbit_per_eV_per_atom": 0.55, "dimensions_of_bonding": 3, "is_polar": true, "nearest_neighbours_Å": {"Ir–Al": 2.54, "Pd–Al": 2.55, "Y–Ir": 2.88, "Y–Pd": 2.88}, "neighbours": {"Y1": "3 Ir (1 at 2.88 and 2 at 3.11 Å) and 10 Al (4 at 3.13, 2 at 3.20 and 4 at 3.38 Å)", "Y2": "3 Pd (1 at 2.88 and 2 at 3.10 Å) and 10 Al (4 at 3.15, 2 at 3.22 and 4 at 3.38 Å)", "Ir": "6 Al (2 at 2.54 and 4 at 2.57 Å) and 3 Y (1 at 2.88 and 2 at 3.11 Å)", "Pd": "6 Al (2 at 2.55 and 4 at 2.59 Å) and 3 Y (1 at 2.88 and 2 at 3.10 Å)", "Al1": "1 Pd at 2.55 Å, 2 Ir at 2.57 Å, 4 Al (1 at 2.71, 2 at 3.00 and 1 at 3.27 Å) and 5 Y (2 at 3.15, 1 at 3.20 and 2 at 3.38 Å)", "Al2": "1 Ir at 2.54 Å, 2 Pd at 2.59 Å, 4 Al (1 at 2.77, 2 at 3.00 and 1 at 3.27 Å) and 5 Y (2 at 3.13, 1 at 3.22 and 2 at 3.38 Å)"}, "shortest_distances_of_other_pairs_Å": {"Y–Y": 3.76}, "lowest_mixture_of_other_formulas": [{"formula": "Y2Ir3Al9", "space_group": "Cmcm", "share_of_atoms": 0.438, "formation_energy_eV_per_atom": -0.941, "structure_is_from": "the Materials Project"}, {"formula": "YPdAl", "space_group": "Pnma", "share_of_atoms": 0.338, "formation_energy_eV_per_atom": -0.916, "structure_is_from": "the Materials Project"}, {"formula": "Y6Ir5Al7", "space_group": "P6_3/mcm", "share_of_atoms": 0.113, "formation_energy_eV_per_atom": -0.984, "structure_is_by_analogy": true}, {"formula": "Y3PdAl5", "space_group": "P-62m", "share_of_atoms": 0.113, "formation_energy_eV_per_atom": -0.708, "structure_is_from": "Alexandria"}], "energy_above_that_mixture_meV_per_atom": 28}, "notes_on_the_results": {"notes": ["The formation energy is relative to hcp Y (ferromagnetic in r²SCAN, unlike the real metal; the moments lower that metal by about 40 meV per Y atom), fcc Ir, fcc Pd (ferromagnetic in r²SCAN, unlike the real metal; the moments lower that metal by about 10 meV per Pd atom) and fcc Al.", "No lower state came from starting with parallel or opposed spins."]}, "run_times": {"relaxation_and_ground_state": ["The learned potential PET-MAD, first guess at the structure, which DFT may not use (8 atoms): 15 s on 4 vCPUs (AMD EPYC).", "r²SCAN single point, 9 runs (8 atoms): from 10 s (240 k-points, light settings) to 23 s (240 k-points, spin-polarised, light settings) on 4 vCPUs (AMD EPYC), summing to 2.4 min.", "r²SCAN single point, 4 runs (16 atoms, spin-polarised, light settings): from 11 s to 26 s (both of those: 120 k-points) on 16 vCPUs, summing to 73 s.", "r²SCAN relaxation, 2 runs (8 atoms, 5 steps): 10 s (240 k-points) and 15 s (576 k-points) on 16 vCPUs (AMD EPYC).", "r²SCAN single point with band energies (8 atoms, 288 k-points, bands at 244 k-points): 14 s on 16 vCPUs (AMD EPYC).", "r²SCAN single point with density of states (8 atoms, 108 k-points, 864-point k-mesh for the density of states): 22 s on 4 vCPUs (AMD EPYC).", "r²SCAN+SOC single point with density of states (8 atoms, 108 k-points, 864-point k-mesh for the density of states): 24 s on 16 vCPUs (AMD EPYC).", "Together these used 48 vCPU-minutes."]}}